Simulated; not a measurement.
{"formula": "Mg2Sn", "space_group": "Fm-3m", "property": "relaxed structure and ground state", "method": {"name": "PBE", "program": "dft", "in_general": "The crystal is relaxed with density functional theory in a plane-wave PAW code, using PBE, a GGA functional, with spin. DFT starts from a learned potential's guess (PET-MAD or PET-OMat) where that lies near the starting structure, and from the starting structure too where the guess goes far. A few collinear magnetic orders are tried wherever a moment survives, and the relaxation keeps the starting symmetry unless such an order lowers it. All this is at 0 K, for perfectly ordered crystals, without zero-point energy, spin–orbit coupling, a Hubbard U or long-range dispersion forces."}, "values": {"volume_Å3_per_atom": 26.39, "density_g_per_cm3": 3.51, "formation_energy_eV_per_atom": -0.191, "band_gap_eV": 0.0, "magnetic_order": "none"}, "structure": {"cell": {"a": 6.816}, "sites": [["Mg", "8c", 0.25, 0.25, 0.25], ["Sn", "4a", 0, 0, 0]], "relaxed_in": "PBE", "starting_structure": "a measured one from the Crystallography Open Database", "before_relaxation": {"space_group": "Fm-3m", "cell": {"a": 6.759}, "sites": [["Mg", "8c", 0.25, 0.25, 0.25], ["Sn", "4a", 0, 0, 0]]}}, "measured": ["Measured at an unlisted temperature: a = 6.759 Å (Brauer and Tiesler, Zeitschrift für anorganische und allgemeine Chemie 262, 319, 1950; COD 1537878). The relaxed volume is 2.5% larger."], "notes_on_the_results": {"notes": ["Relaxed Mg₂Sn: space group Fm-3m, 3 atoms in the primitive cell, 26.39 Å³ per atom, 3.51 g/cm³", "Neighbours: Mg has 4 Sn at 2.95 Å and 6 Mg at 3.41 Å. Sn has 8 Mg at 2.95 Å [cube].", "Formation energy: −0.191 eV per atom, from hcp Mg (space group P6_3/mmc) and grey Sn (space group Fd-3m).", "Magnetism: no moments survive from a start with parallel spins.", "Band gap (PBE): none, as the valence and conduction bands overlap, by at least 0.19 eV. The density of states at the Fermi level, averaged over about 0.1 eV, is 0.09 per eV per atom."]}, "run_times": {"this_calculation": ["PBE single point, 3 runs (3 atoms): from 1 s (432 k-points, spin-polarised, light settings) to 2 s (5×5×5 k-mesh, spin-polarised) on 4 vCPUs, summing to 4 s.", "PBE relaxation, 2 runs (3 atoms): 2 s (8×8×8 k-mesh, 4 steps) and 5 s (14×14×14 k-mesh, 3 steps) on 4 vCPUs (AMD EPYC).", "PBE single point with band energies, 3 runs (3 atoms, 8×8×8 k-mesh): from 2 s (bands at 108 k-points) to 3 s (bands at 298 k-points) on 4 vCPUs, summing to 7 s.", "Together these used 72 vCPU-seconds."]}}